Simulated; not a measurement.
{"formula": "CsMnSeBr6", "space_group": "P1", "property": "refractive index and optical absorption", "method": {"name": "r²SCAN+U+rVV10 by independent particles, moved to HSE06's gap, without excitons, local fields, phonons or spin–orbit coupling", "program": "dft", "known_error": "We have no test on magnets, and in our tests on 54 other crystals with direct gaps over 1.2 eV, it missed the refractive index measured below the gap by 3% on average."}, "notes": ["In a magnet one shift for all transitions is crude, and those within an ion's own shell, which colour many such crystals, are missing.", "The onsets share the error of HSE06's gap. In our tests on 44 magnetic insulators of 3d metals, HSE06 missed the measured gap, mostly an edge of absorption, by 0.7 eV on average, and was usually too wide.", "The remaining notes are on the crystal's structure and ground state.", "In our tests on five chlorides and bromides, the gap in r²SCAN with a U was up to 1.5 eV too narrow.", "r²SCAN+U+rVV10 can choose the wrong magnetic order, or give one to a crystal that really has none."], "caution": "The crystal's structure or ground state is in some doubt; see the notes after the results.", "values": {"refractive_index_at_long_wavelengths": 2.43, "electronic_permittivity": 5.94, "refractive_index_at_589_nm": 2.21, "refractive_index_at_589_nm_by_polarisation": {"at 41° from c": 1.67, "at 40° from a": 2.45, "at 33° from b": 2.52}, "birefringence_at_long_wavelengths": 0.492, "birefringence_at_589_nm": 0.846, "abbe_number": null, "onset_of_direct_absorption_at_1_per_μm_eV": 1.16, "onset_above_band_gap_eV": 0.0, "onset_of_direct_absorption_at_10_per_μm_eV": 1.23, "direct_absorption_at_589_nm_per_μm": 11, "efficiency_of_an_ideal_solar_cell_0.5_μm_thick_by_direct_absorption_percent": 33.4}, "structure": {"cell": {"a": 6.711, "b": 7.085, "c": 7.274, "alpha": 96.72, "beta": 93.71, "gamma": 117.26}, "sites": [["Cs", "1a", 0, 0, 0], ["Mn", "1a", 0.7354, 0.4746, 0.2853], ["Se", "1a", 0.3687, 0.5934, 0.6056], ["Br", "1a", 0.1207, 0.5592, 1.2134], ["Br", "1a", 0.4008, 0.2172, 0.4182], ["Br", "1a", 0.5604, 0.4387, 0.9582], ["Br", "1a", 0.4482, -0.0707, -0.2132], ["Br", "1a", 0.7921, -0.1771, 0.4781], ["Br", "1a", 0.9924, 0.4004, 0.6782]], "relaxed_in": "r²SCAN+U+rVV10 (U = 1.7 eV on Mn)", "starting_structure": "a calculated one from the Alexandria database"}, "ground_state": {"method": "r²SCAN+U+rVV10", "program": "dft", "energy_above_hull_meV_per_atom": 111, "magnetic_order": "antiferromagnetic"}, "notes_on_the_results": {"notes": ["Every transition is moved up by 0.46 eV, which makes the least direct gap 1.16 eV, as in HSE06. That is also its band gap.", "The transition across r²SCAN+U+rVV10's least direct gap is weak: its Kane energy 2|p|²/m is 0.71 eV, as a mean over polarisations. The first transition at that point whose mean Kane energy is 1 eV or more lies 2.76 eV higher. But absorption is strong just above that gap, so the transition across the least direct gap doesn't describe the edge.", "Some polarisation reaches 1 per μm at 1.16 eV, and at 1.26 eV all of them do, a spread of 0.10 eV. The first polarisation lies at 34° from c and the last at 26° from b, 87° apart.", "Up to 8 eV, the mean ε₂, smoothed by 0.1 eV, has peaks of 6.6 at 1.3 eV, 2.2 at 2.3 eV, 5.8 at 4.0 eV and 1.5 at 6.2 eV.", "Light of 589 nm lies above the direct gap, so the index there is the real part of a complex one, which we haven't tested and which can change fast with the wavelength. The mean index doesn't rise from 656 nm to 486, where it is 2.20 and 1.86, so it has no Abbe number.", "The mean indices, the absorption, its onsets and the efficiency are from n and k averaged over the three principal polarisations, whose permittivities are the eigenvalues of the complex tensor. The electronic permittivity is the mean of those eigenvalues in the static limit, and so needn't be the mean index squared. At 589 nm the three polarisations have indices of 1.69, 2.47 and 2.48, and coefficients 4πk/λ of 26, 2.8 and 3.9 per μm. The principal polarisations aren't all linear here, so their indices differ from those of linear ones, which give the birefringence. The onsets that are given for single polarisations are for linear ones, which needn't be these. Where the polarisations differ much, a real film or powder can be far from their mean, depending on its grains' size and orientation.", "Sunlight (AM1.5G) offers 42.2 mA/cm² above the band gap of 1.16 eV, of which a film 500 nm thick on a mirror, with no reflection at its front, absorbs 42.1. With only the radiative loss of a perfect absorber with that gap, a film's efficiency would be 33.4%.", "The remaining notes are on the crystal's structure and ground state.", "The crystal's relaxation moved far from the starting structure."]}, "run_times": {"this_property": ["HSE06 single point with band energies (18 atoms, 12 k-points, bands at 7 k-points, spin-polarised): 80 s on 32 vCPUs (Intel Xeon).", "r²SCAN+U+rVV10 single point with independent-particle optics (18 atoms, 75 k-points, 196 bands, k·p interpolation between the k-points, spin-polarised): 6.0 min on 16 vCPUs (Intel Xeon).", "r²SCAN+U+rVV10 single point with independent-particle optics (18 atoms, 75 k-points, 1 k-point for the optics, 40 empty bands, spin-polarised): 2.1 min on 16 vCPUs (Intel Xeon).", "Together these used 2.9 vCPU-hours."]}}